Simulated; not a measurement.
{"material": "amorphous Hf₀.₈Si₀.₂O₂ on GaAs", "family": "amorphous insulators on silicon, germanium and other cubic channels", "design": {"channel": "GaAs", "host": "Hf", "guest": "Si", "share": 0.2, "nitrogen": 0}, "what": "band alignment of amorphous Hf₀.₈Si₀.₂O₂ and GaAs(001), as the mean of 10 stacks", "method": "A stack is periodic, with two abrupt interfaces on GaAs(001), and has no native oxide, interlayer, hydrogen or fixed charge. Both of the channel's faces end in Ga. The insulator has just enough extra anions to take the electrons of the faces' cut bonds. The insulator was melted and quenched between the faces by the learned potential PET-MAD, with every mass set to 25 u, under restraints that keep the channel whole, its back bonds free of anions, the anions apart and the film unpolarised. Then r²SCAN relaxed it for up to about eight steps at one k-point, with the channel's inner planes held, and lined up the two sides by the potentials at their atoms. The insulator's edges are medians over 6 cells of the glass alone, which PET-MAD quenched and r²SCAN relaxed. They are from PBE0 with 1/ε∞ of exact exchange, in one snapshot of PET-MAD's zero-point and 300 K vibrations. The channel's edges are HSE06's at r²SCAN's lattice, with the valence edge raised as spin–orbit coupling raises r²SCAN's. The code is our DFT code, but for the channel's lattice and spin–orbit shift and the glass's ε∞, which are VASP's. The optical permittivity is from r²SCAN in VASP.", "check_against_measurements": {"summary": "This method failed its check, against internal photoemission from one group on 12 channels and photoemission from seven groups on silicon. Between channels, a change in the insulator's conduction edge over the channel's valence edge was 0.68 eV off (root mean square), where 0.5 was allowed and predicting no change gives 0.70. A change of insulator was 0.69 eV off for electrons, against 0.64, and 0.87 for holes, against 0.92. Without silica, both were about twice as far off as predicting no change. Against internal photoemission, the conduction edges of insulators other than silica lay 0.5 eV too low on silicon, on average, and 0.5 eV too high on germanium. Barriers for holes were 0.7 eV too high on average, and Al₂O₃'s and HfO₂'s on silicon 0.9 to 2.3 eV too high. Nine of the alloy channels weren't compared, SiGe among them. The channel's gap, which the barrier for electrons subtracts, is unchecked, as are the density, the permittivity and the bonds.", "properties": {}}, "caveats": ["The potential feels no long-range field, and it sets where the ions near the interface end up, and so the interface's dipole. Melting eight pairs again in r²SCAN moved their mean barriers by up to 0.7 eV, and the standard errors leave that out.", "A stack has a gap if r²SCAN gives it over 0.3 eV at its one k-point. The others are averaged in, and the mean is unsound if they are the majority.", "By our own rule, a cell is partly crystallised if its cations' strongest Bragg peak is over half a perfect crystal's. Glassy ones have 0.15 to 0.4 of it, and some lie between.", "The hybrid's gaps of these glasses can miss those of real films by about 2 eV either way. Silica's is 9.9 eV against a measured 8.9 (Afanas'ev and Stesmans, 2000)."], "percent_of_stacks_with_a_gap": 90.0, "channel_gap_ev": 1.231, "values": {"electron_barrier_ev": 2.361, "hole_barrier_ev": 3.006, "insulator_gap_ev": 6.598, "density_g_cm3": 7.285, "optical_permittivity": 3.51}, "standard_errors_of_sampling": {"electron_barrier_ev": 0.104, "hole_barrier_ev": 0.102, "insulator_gap_ev": 0.103, "density_g_cm3": 0.145, "optical_permittivity": 0.075}, "standard_deviation_between_stacks_ev": 0.233, "with_the_glass_edges_from": {"r2scan": {"electron_barrier_ev": 1.586, "hole_barrier_ev": 1.85}, "hse06": {"electron_barrier_ev": 1.985, "hole_barrier_ev": 2.568}, "dielectric_dependent_pbe0_at_rest": {"electron_barrier_ev": 2.454, "hole_barrier_ev": 3.231}}, "partly_crystallised_but_counted_with_the_rest": {"stacks": "0 of 10", "cells_of_the_glass": "0 of 6"}, "definitions": "The barrier for holes is the channel's valence edge less the insulator's, and that for electrons is the insulator's conduction edge less the channel's. By our own rule, the glass's valence edge passes over one filled level for every 20 anions, which in oxides usually puts it 0.2 to 0.7 eV under the highest, and with nitrogen can put it further. Its conduction edge passes over up to as many empty levels that are spread over fewer than ten atoms.", "run_times": ["r²SCAN and HSE06 on the channel's crystal in our DFT code (8 atoms): 46 s on 16 vCPUs (Intel Xeon).", "melt, quench and vibrations of the glass with PET-MAD, 6 runs (105 atoms): 2,193 to 2,435 s each on 4 vCPUs (AMD EPYC).", "r²SCAN relaxation of the glass in our DFT code, 6 runs (105 atoms): 224 to 977 s each on 16 vCPUs (AMD EPYC, Intel Xeon).", "levels of the glass in our DFT code, once with HSE06 and twice with dielectric-dependent PBE0, 6 runs (105 atoms): 405 to 776 s each on 16 vCPUs (AMD EPYC, Intel Xeon).", "melt and quench of the insulator on the channel with PET-MAD, 10 runs (235 atoms): 507 to 1,144 s each on 16 vCPUs (AMD EPYC, Intel Xeon).", "r²SCAN relaxation of the stack in our DFT code, 10 runs (235 atoms): 318 to 927 s each on 16 vCPUs (AMD EPYC, Intel Xeon)."]}